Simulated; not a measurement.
{"formula": "YCuZnP2", "space_group": "P3m1", "property": "dielectric response", "method": {"name": "r²SCAN perturbation theory, at 0 K", "program": "dft"}, "notes": ["Our six compounds of Cu had electronic permittivities 15 to 38% too high.", "The indices and the reflectance, at normal incidence, hold well below the gap and above the vibrations, and the polarisability is by Clausius and Mossotti's relation. A single permittivity is a mean over directions, and the single index and the reflectance follow from the mean electronic permittivity. The principal indices are listed lowest first, and the birefringence is their spread.", "Tensors have x along a and y in the plane of a and b, and a Born tensor is that of the atom at its site's listed position, with a row for each direction of the field. An element's sites are numbered in the structure's order.", "The listed frequencies are harmonic, at Γ and transverse, with each degenerate set given once. Stability away from Γ wasn't calculated.", "The static permittivity is for a cell that keeps its shape, so it leaves out any part from a piezoelectric strain."], "caution": "Some of these results are doubtful; see the notes after them.", "values": {"static_permittivity": 25.0, "electronic_permittivity": 15.6, "ionic_permittivity": 9.37, "refractive_index": 3.95, "principal_refractive_indices": [3.894, 3.894, 4.057], "birefringence": 0.163, "reflectance_below_the_gap": 0.355, "electronic_polarisability_Å3_per_formula_unit": 17.5, "static_permittivity_tensor": [[23.9, 0, 0], [0, 23.9, 0], [0, 0, 27.2]], "electronic_permittivity_tensor": [[15.2, 0, 0], [0, 15.2, 0], [0, 0, 16.5]], "born_charges_e": [{"site": "Y", "mean": 4.16, "tensor": [[4.1, 0, 0], [0, 4.1, 0], [0, 0, 4.3]]}, {"site": "Cu", "mean": 0.32, "tensor": [[0.26, 0, 0], [0, 0.26, 0], [0, 0, 0.43]]}, {"site": "Zn", "mean": 2.09, "tensor": [[1.96, 0, 0], [0, 1.96, 0], [0, 0, 2.36]]}, {"site": "P1", "mean": -3.49, "tensor": [[-3.49, 0, 0], [0, -3.49, 0], [0, 0, -3.5]]}, {"site": "P2", "mean": -3.08, "tensor": [[-2.83, 0, 0], [0, -2.83, 0], [0, 0, -3.58]]}], "infrared_active_frequencies_cm-1": [86, 118, 128, 198, 235, 264, 289, 340], "permittivity_that_each_adds": [0.02, 0.0, 1.29, 0.09, 3.31, 4.49, 0.0, 0.16], "other_optical_frequencies_cm-1": [], "highest_polar_longitudinal_frequency_cm-1": 349}, "structure": {"cell": {"a": 3.954, "c": 6.54}, "sites": [["Y", "1a", 0, 0, 0], ["Cu", "1b", "1/3", "2/3", 0.3443], ["Zn", "1c", "2/3", "1/3", 0.6078], ["P", "1b", "1/3", "2/3", 0.7277], ["P", "1c", "2/3", "1/3", 0.2415]], "relaxed_in": "r²SCAN", "starting_structure": "a calculated one from the Materials Project"}, "ground_state": {"method": "r²SCAN", "program": "dft", "energy_above_hull_meV_per_atom": 0, "magnetic_order": "none"}, "notes_on_the_results": {"notes": ["The k-mesh may be coarse for the vibrations. It wasn't refined further, since a small error in their forces would change the static permittivity by under 4%.", "The least direct gap is only 0.94 eV in r²SCAN, whose gaps are usually too narrow, so the electronic permittivity and the figures that grow with it may be too large. In our tests r²SCAN's ε∞ was 7% above measurement in GaAs, but 29% in Cu₂O, whose band edge has d states.", "Of the 9.37 that the ions add to the mean permittivity, 4.49 comes from the vibration at 264 cm⁻¹ (kinetic energy 77% P and 11% Zn), 3.31 from that at 235 cm⁻¹ (71% P and 27% Y) and 1.29 from that at 128 cm⁻¹ (58% Y, 30% Cu and 12% Zn). The polar vibrations' mean frequency, weighted by what each adds and taken over inverse squares, is 212 cm⁻¹.", "The lowest optical vibration's kinetic energy is 46% Zn, 37% Cu and 16% P, and the highest one's 96% P.", "With so narrow a gap the electronic permittivity can be far off.", "The remaining notes are on the crystal's structure and ground state.", "In r²SCAN, a gap as narrow as this crystal's is often half the real one, or less."], "on_the_method": {"known_error": "In our tests against measurements, in r²SCAN, electronic permittivities over 5, in transition metals' compounds, were typically 16% too high (12 crystals), and static ones from 20 to 40 were 16% off (20, mostly measured at room temperature)."}}, "run_times": {"this_property": ["r²SCAN DFPT Γ-point phonons, permittivity and Born charges with their ground state (5 atoms, 288 k-points, 1,944-point k-mesh for the density and further k-points of its own for the field's response): 45 s on 16 vCPUs (AMD EPYC)."]}}